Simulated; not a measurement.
{"material": "amorphous SiO₂/largely crystalline HfO₂ with an oxide layer of Pa", "family": "dipole layers between amorphous silica and largely crystalline hafnia", "design": {"dopant": "Pa", "codopant": null, "share": 50}, "added_cations_1e14_per_cm2": {"Pa": 7.26}, "method": "Learned potentials made this structure. NEP89 quenched the two films, and PET-MAD relaxed them, and then, with every mass set to 25 u, melted the middle of the stack at 5000 K, held it at 3200 K for 4.5 ps, cooled it to 1400 K in 9 ps and then to 100 K, and relaxed it. r²SCAN at 500 eV (PAW, Γ point, dipole correction) then relaxed it for up to 12 steps, towards 0.12 eV/Å. Atoms tagged 0 stayed where the potentials put them, and those tagged 2 moved as one body. The undoped stacks' and crystalline oxides' values were calculated beforehand in the DFT code, with the same PAW files. A threshold shift is the vacuum step of a blank, which is the same stack with a layer of HfO₂, less this stack's.", "check_against_measurements": "This method missed its check: for six elements, differences between mean shifts were 0.32 V off, where 0.25 was allowed and predicting no change gives 0.44. That supports a large change's direction, and not its size. The other quantities are unchecked. No measured shift was compared for Pa.", "limits": "There is no silicon channel, gate metal or fixed charge, and the layer was put at the interface by hand. The potentials have no explicit long-range electrostatics. PET-MAD's energies favour large dipoles more than r²SCAN's do, so it probably exaggerates differences between layers. The slab's free faces can set its gap. The melt's height is fixed by an assumed volume for each oxide, which the added thickness mostly repeats.", "note": "This is one small glass. Its step scatters from glass to glass by 0.6 to 1.2 V, depending on the layer, so only the mean of many is a prediction. A state's shares are as the DFT code divides it among the atoms, and another division would give other shares.", "zero_of_the_shifts": "The blank only adds HfO₂ to HfO₂, which should shift nothing, yet its vacuum step lies 0.26 ± 0.05 V from that of the stack with no layer, for an unknown cause. So the zero of these shifts is unsure by about that much, and those from the blank were mostly more negative than the measured ones.", "threshold_shift_of_all_cells_V": {"mean": -0.263, "standard_error": 0.056, "cells": 127, "mean_from_the_stack_with_no_layer": 0.001}, "r2SCAN": {"vacuum_step_hafnia_less_silica_eV": -1.515, "slab_gap_eV": 2.705, "highest_filled_state_shares": {"Si": 0.0, "O": 0.94, "Hf": 0.05, "Pa": 0.01}, "lowest_empty_state_shares": {"Si": 0.0, "O": 0.12, "Hf": 0.02, "Pa": 0.87}, "threshold_shift_V": -0.011, "largest_force_left_eV_per_angstrom": 0.115, "dopants": {"Pa": {"effective_coordination_number": 5.39, "oxygen_bond_angstrom": 2.169, "share_of_its_oxygens_on_Si": 0.22, "share_of_its_oxygens_on_Hf": 0.7}}, "Si_O_Si_bridges": 43, "oxygens_on_one_Si": 10, "O_O_bonds": 0}, "structure_from_the_learned_potentials": {"cell_angstrom": [10.5, 10.5, 30.0], "elements": "Si Si O O Si O Si O Si Si O O O O O O Si O O Si O O Si O O O O O Si O O O O Si O O Si Si O O Si O Si Si O O Si Si O O O O O O Si O O O O O O O Si O O Si O Si Si O O Si O O O Hf Hf O Hf Hf O Hf Hf O O O O O O Hf O O O O O O O O O Hf Hf O O O Hf Hf O O O Hf O O O O Hf O Hf O O Hf Hf O Hf Hf Hf Hf O O O O O Hf O Hf O O O O O Hf O O O Hf O O O O O Pa O O Pa O O O O O O Pa O O Pa O Pa O Pa Pa O O Pa O", "tags": "1010111100011110001000011011000000011001111000111010100111000110000100011122122211121221221112212221211211121222212111221211212111222211212111221111111111111111111111111111", "positions_angstrom": [[10.21, 5.077, 11.068], [3.743, 7.962, 6.264], [3.534, 8.321, 16.46], [6.683, 7.696, 8.159], [7.753, 4.944, 13.089], [1.428, 8.057, 9.466], [5.918, 8.428, 11.226], [2.704, 5.613, 9.346], [7.82, 4.75, 7.318], [2.595, 2.684, 7.594], [5.491, 1.182, 6.431], [1.898, 10.277, 11.802], [5.044, 2.528, 12.782], [5.042, 7.77, 14.235], [6.122, 9.742, 10.279], [7.615, 5.301, 8.836], [2.109, 6.927, 8.574], [10.08, 1.79, 8.43], [6.168, 6.967, 10.515], [6.416, 6.373, 9.044], [4.412, 10.348, 8.393], [3.906, 3.559, 7.913], [4.159, 0.345, 6.856], [7.002, 0.335, 14.029], [4.387, 8.458, 11.765], [9.396, 4.462, 7.154], [0.119, 1.788, 15.668], [4.16, 0.951, 10.748], [6.806, 7.455, 6.548], [1.114, 6.364, 7.442], [6.284, 1.548, 8.927], [2.072, 2.208, 9.03], [2.573, 7.153, 5.412], [4.028, 4.717, 9.034], [5.128, 5.672, 8.381], [10.48, 3.833, 10.025], [10.314, 8.002, 9.626], [6.64, 1.864, 7.362], [7.368, 5.939, 6.292], [0.917, 4.794, 12.168], [0.24, 10.403, 11.577], [9.653, 7.338, 19.067], [6.155, 6.948, 15.064], [9.496, 8.738, 6.62], [3.752, 9.564, 5.964], [1.523, 3.654, 6.92], [3.087, 0.969, 11.969], [0.5, 2.337, 9.618], [4.626, 4.037, 10.396], [0.493, 5.216, 5.224], [6.378, 4.59, 12.305], [6.892, 3.44, 7.085], [3.718, 0.344, 13.379], [9.544, 8.254, 8.181], [1.056, 6.641, 5.85], [10.149, 6.485, 10.221], [10.052, 9.224, 10.659], [0.163, 1.341, 10.839], [3.296, 7.754, 7.829], [2.926, 1.389, 6.703], [8.011, 1.134, 6.964], [9.953, 10.356, 12.973], [2.155, 3.922, 12.838], [10.473, 7.84, 5.667], [5.292, 7.533, 5.932], [9.605, 1.288, 6.936], [10.063, 10.273, 6.554], [5.26, 0.439, 9.634], [0.107, 3.94, 6.216], [7.954, 8.522, 6.078], [10.096, 2.412, 5.828], [4.929, 3.964, 12.011], [10.368, 4.285, 16.481], [5.438, 9.333, 21.122], [1.968, 4.062, 22.958], [8.687, 0.561, 24.34], [3.534, 6.542, 17.631], [4.686, 7.566, 22.765], [3.44, 0.563, 24.35], [6.101, 2.312, 23.24], [2.528, 0.731, 16.355], [0.607, 10.388, 16.123], [9.388, 3.392, 20.746], [9.938, 4.065, 22.754], [8.301, 1.512, 17.07], [9.937, 0.564, 22.758], [4.736, 2.316, 24.716], [7.669, 3.904, 20.055], [4.686, 0.567, 22.762], [0.854, 5.813, 23.24], [7.105, 8.527, 12.322], [0.914, 2.471, 21.089], [7.874, 9.712, 18.714], [9.935, 7.564, 22.755], [1.967, 7.565, 22.96], [3.594, 5.749, 20.582], [9.985, 2.316, 24.714], [7.545, 9.314, 24.764], [7.544, 5.809, 24.769], [8.39, 8.273, 17.44], [6.101, 9.313, 23.242], [4.128, 3.094, 16.141], [5.317, 5.983, 16.08], [2.294, 2.313, 24.776], [0.699, 7.611, 20.149], [0.813, 0.662, 19.761], [6.665, 2.874, 15.404], [2.295, 9.314, 24.775], [0.734, 9.455, 20.966], [3.439, 7.563, 24.352], [7.216, 0.563, 22.948], [4.686, 4.07, 22.764], [1.966, 0.563, 22.962], [2.097, 7.412, 18.807], [0.854, 2.313, 23.244], [7.114, 8.102, 15.737], [8.859, 2.995, 15.758], [10.269, 4.401, 19.351], [9.986, 9.309, 24.714], [8.69, 7.559, 24.341], [5.606, 4.065, 20.174], [7.543, 2.31, 24.763], [4.511, 0.736, 20.723], [4.925, 7.367, 20.636], [0.853, 9.312, 23.243], [9.232, 5.499, 17.928], [7.217, 4.063, 22.95], [6.159, 5.904, 21.083], [2.476, 4.716, 18.062], [5.291, 0.358, 18.927], [7.213, 7.561, 22.956], [3.439, 4.063, 24.351], [9.985, 5.81, 24.711], [8.689, 4.06, 24.339], [3.79, 2.843, 20.283], [9.349, 1.544, 19.926], [4.736, 5.814, 24.726], [5.005, 5.146, 18.499], [2.293, 5.814, 24.771], [5.816, 4.13, 16.881], [6.055, 2.1, 21.065], [7.899, 4.25, 17.054], [4.738, 9.316, 24.721], [6.099, 5.811, 23.248], [9.677, 7.453, 13.751], [5.983, 2.841, 18.439], [9.253, 9.558, 15.876], [8.81, 5.199, 11.87], [2.335, 2.403, 12.194], [1.862, 3.122, 16.532], [2.062, 6.98, 13.229], [0.562, 10.096, 18.089], [5.272, 1.494, 14.684], [7.549, 6.607, 17.964], [2.832, 0.196, 19.75], [1.794, 3.835, 14.415], [9.841, 6.929, 16.571], [0.924, 5.849, 21.128], [1.402, 8.909, 14.942], [0.634, 6.553, 14.849], [4.665, 7.966, 18.741], [8.596, 3.922, 14.015], [3.799, 9.903, 17.656], [2.216, 6.144, 15.999], [8.304, 9.197, 13.916], [7.215, 6.126, 14.112], [3.212, 8.578, 13.57], [2.17, 4.203, 20.138], [5.299, 0.156, 16.275], [3.592, 4.668, 12.642], [7.388, 1.209, 18.83], [1.47, 2.301, 18.441]]}, "structure_after_r2SCAN": {"cell_angstrom": [10.5, 10.5, 30.0], "elements": "Si Si O O Si O Si O Si Si O O O O O O Si O O Si O O Si O O O O O Si O O O O Si O O Si Si O O Si O Si Si O O Si Si O O O O O O Si O O O O O O O Si O O Si O Si Si O O Si O O O Hf Hf O Hf Hf O Hf Hf O O O O O O Hf O O O O O O O O O Hf Hf O O O Hf Hf O O O Hf O O O O Hf O Hf O O Hf Hf O Hf Hf Hf Hf O O O O O Hf O Hf O O O O O Hf O O O Hf O O O O O Pa O O Pa O O O O O O Pa O O Pa O Pa O Pa Pa O O Pa O", "tags": "1010111100011110001000011011000000011001111000111010100111000110000100011122122211121221221112212221211211121222212111221211212111222211212111221111111111111111111111111111", "positions_angstrom": [[10.339, 5.112, 10.97], [3.743, 7.962, 6.264], [3.852, 8.322, 16.169], [6.683, 7.696, 8.159], [7.914, 4.821, 12.949], [1.459, 8.113, 9.423], [6.006, 8.443, 11.207], [2.705, 5.616, 9.358], [7.82, 4.75, 7.318], [2.595, 2.684, 7.594], [5.491, 1.182, 6.431], [1.959, 10.32, 11.701], [5.217, 2.527, 12.644], [5.312, 7.552, 14.023], [6.196, 9.735, 10.231], [7.615, 5.301, 8.836], [2.109, 6.927, 8.574], [10.08, 1.79, 8.43], [6.122, 6.966, 10.509], [6.416, 6.373, 9.044], [4.412, 10.348, 8.393], [3.906, 3.559, 7.913], [4.159, 0.345, 6.856], [7.144, 0.289, 13.836], [4.519, 8.606, 11.844], [9.396, 4.462, 7.154], [0.412, 1.794, 15.445], [4.227, 0.96, 10.721], [6.806, 7.455, 6.548], [1.114, 6.364, 7.442], [6.284, 1.548, 8.927], [2.072, 2.208, 9.03], [2.573, 7.153, 5.412], [4.028, 4.717, 9.034], [5.128, 5.672, 8.381], [10.534, 3.864, 9.943], [10.352, 8.052, 9.602], [6.64, 1.864, 7.362], [7.368, 5.939, 6.292], [1.099, 4.86, 12.014], [0.318, 10.452, 11.538], [9.949, 7.343, 18.886], [6.418, 6.83, 14.928], [9.496, 8.738, 6.62], [3.752, 9.564, 5.964], [1.523, 3.654, 6.92], [3.142, 0.963, 11.915], [0.512, 2.35, 9.596], [4.669, 4.011, 10.347], [0.493, 5.216, 5.224], [6.52, 4.595, 12.155], [6.892, 3.44, 7.085], [3.768, 0.381, 13.338], [9.544, 8.254, 8.181], [1.056, 6.641, 5.85], [10.228, 6.522, 10.158], [10.097, 9.265, 10.655], [0.165, 1.404, 10.85], [3.296, 7.754, 7.829], [2.926, 1.389, 6.703], [8.011, 1.134, 6.964], [10.104, 10.412, 12.982], [2.289, 3.97, 12.721], [10.473, 7.84, 5.667], [5.292, 7.533, 5.932], [9.605, 1.288, 6.936], [10.063, 10.273, 6.554], [5.296, 0.422, 9.612], [0.107, 3.94, 6.216], [7.954, 8.522, 6.078], [10.096, 2.412, 5.828], [5.06, 3.972, 11.918], [10.606, 4.208, 16.399], [5.901, 9.412, 20.803], [2.536, 4.15, 22.647], [9.255, 0.648, 24.028], [3.824, 6.543, 17.361], [5.254, 7.654, 22.453], [4.009, 0.651, 24.038], [6.67, 2.4, 22.928], [2.737, 0.697, 16.236], [0.778, 10.386, 15.971], [9.827, 3.496, 20.513], [10.506, 4.153, 22.442], [8.7, 1.589, 16.972], [10.505, 0.652, 22.446], [5.305, 2.404, 24.404], [8.224, 4.15, 19.582], [5.254, 0.654, 22.45], [1.422, 5.901, 22.928], [7.263, 8.48, 12.232], [1.378, 2.569, 20.815], [8.172, 9.718, 18.525], [10.503, 7.652, 22.443], [2.535, 7.653, 22.648], [4.036, 5.844, 20.351], [10.553, 2.403, 24.402], [8.113, 9.402, 24.452], [8.112, 5.896, 24.457], [8.647, 8.199, 17.308], [6.669, 9.401, 22.93], [4.384, 3.045, 15.857], [5.536, 5.938, 15.966], [2.862, 2.401, 24.464], [1.03, 7.659, 19.914], [1.174, 0.738, 19.576], [6.928, 2.702, 15.306], [2.863, 9.401, 24.463], [1.204, 9.499, 20.713], [4.007, 7.651, 24.04], [7.784, 0.65, 22.637], [5.255, 4.158, 22.453], [2.534, 0.651, 22.65], [2.408, 7.451, 18.547], [1.422, 2.4, 22.932], [7.353, 8.006, 15.577], [9.123, 2.986, 15.559], [10.773, 4.471, 19.161], [10.554, 9.397, 24.403], [9.258, 7.647, 24.029], [6.06, 4.144, 19.922], [8.111, 2.398, 24.451], [4.9, 0.837, 20.442], [5.405, 7.438, 20.334], [1.421, 9.4, 22.931], [9.363, 5.396, 17.883], [7.785, 4.151, 22.638], [6.649, 5.974, 20.788], [2.821, 4.701, 17.778], [5.642, 0.421, 18.643], [7.781, 7.649, 22.644], [4.007, 4.15, 24.039], [10.553, 5.898, 24.4], [9.258, 4.148, 24.027], [4.251, 2.916, 20.108], [9.721, 1.635, 19.758], [5.304, 5.902, 24.414], [5.299, 5.098, 18.308], [2.861, 5.901, 24.459], [6.069, 4.052, 16.659], [6.617, 2.161, 20.736], [8.106, 4.387, 16.652], [5.306, 9.403, 24.409], [6.667, 5.898, 22.936], [9.829, 7.49, 13.645], [6.43, 2.875, 18.238], [9.435, 9.552, 15.766], [8.969, 5.228, 11.804], [2.448, 2.44, 12.12], [2.096, 3.095, 16.332], [2.254, 7.096, 13.171], [0.811, 10.156, 17.947], [5.479, 1.472, 14.476], [7.747, 6.616, 17.945], [3.223, 0.264, 19.519], [1.878, 3.944, 14.286], [9.99, 6.806, 16.442], [1.422, 5.913, 20.852], [1.552, 8.829, 14.929], [0.799, 6.562, 14.728], [4.946, 8.027, 18.459], [8.74, 3.683, 13.74], [4.071, 9.901, 17.469], [2.452, 6.228, 15.808], [8.478, 9.184, 13.791], [7.457, 5.917, 14.076], [3.497, 8.548, 13.712], [2.621, 4.292, 19.868], [5.428, 0.034, 16.005], [3.756, 4.677, 12.61], [7.766, 1.199, 18.702], [1.85, 2.345, 18.26]]}, "run_times": ["melt and quench of 2 cells with the learned potential PET-MAD, 64 runs (172 atoms): 2,159 to 5,336 s each on 4 vCPUs (AMD EPYC, Intel Xeon).", "r²SCAN relaxation, 128 runs (172 atoms): 265 to 5,356 s each on 16 vCPUs (AMD EPYC, Intel Xeon).", "HSE06 single point, 4 runs (172 atoms): 489 to 1,378 s each on 16 vCPUs (AMD EPYC, Intel Xeon)."]}